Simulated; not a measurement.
{"formula": "NiGa2S4", "space_group": "C2", "property": "lattice thermal conductivity", "of": {"temperature_K": 600}, "method": {"name": "the phonons' Boltzmann equation with three-phonon, four-phonon and isotope scattering but none by spins, and wave-like tunnelling between branches, on forces from r²SCAN", "program": "The DFT code, phono3py 4.13 and FourPhonon 1.3, with our own scripts for the force constants", "known_error": "In our test of r²SCAN near 300 K on 44 crystals that are bonded in three dimensions, it lay typically 13% above single crystals' measured values and 50% above polycrystals', and one in ten was off by a factor of 2. None of those was a metal or a magnet, or held hydrogen."}, "notes": ["The crystal is taken as perfectly ordered, and any mixing of its elements on one kind of site, as in a solid solution, would usually lower the conductivity, and greatly if their masses differ widely.", "The conductivity is a mean over directions, for the perfect lattice as it is at 0 K, whether or not that survives to this temperature.", "The force constants were fitted to the forces in 100 randomly displaced supercells, with Born charges found by perturbation theory with PBEsol+U, on the crystal as relaxed in that, with a U of 6.2 eV on Ni.", "The forces are those of the antiferromagnetic state that was calculated, at 0 K. Heat that the spins carry is left out, and so is their scattering of phonons. That scattering would lower the lattice's part, above all where the spins are disordered. In our test at 300 K, MnF₂, MnO and MnTe, and NiO and Fe₂O₃ with a U, came out at 0.7 to 1.4 times their measured conductivities, but Cr₂O₃ at 3.4 times.", "The strongest bonds set the cubic forces' share, which says little of a loosely held atom.", "The carriers' medians are weighted by the heat that each mode carries, and that of the free path needn't be the product of the other two. These medians follow whichever modes still carry the heat, so more scattering can raise them.", "Branches are counted from the lowest at each wavevector.", "The phonons' mesh has 1,690 wavevectors, and a listed mode's share of the heat is that of all its equivalent wavevectors together. The modes nearest Γ also stand for the longer waves that the mesh misses, so their shares, and those of the lowest frequencies, depend on the mesh.", "Tunnelling between branches is in the conductivity, and is left out of the shares of the heat and of the medians.", "An element's sites are numbered in the order in which the structure lists them.", "The heat capacity and the diffusivity too are the vibrations' alone.", "Wavevectors q are in the reciprocal axes of the conventional cell.", "The remaining notes are on the crystal's structure and ground state.", "r²SCAN can choose the wrong magnetic order, or give one to a crystal that really has none."], "caution": "The crystal's structure or ground state is in some doubt; see the notes after the results.", "structure": {"cell": {"a": 11.827, "b": 5.045, "c": 5.239, "beta": 113.4}, "sites": [["Ni", "2a", 0, 0, 0], ["Ga", "4c", 0.2489, 0.4713, 0.2468], ["S", "4c", 0.1201, 0.7163, 0.8762], ["S", "4c", 0.1236, 0.2187, 0.3873]], "relaxed_in": "r²SCAN", "starting_structure": "a calculated one from the Alexandria database"}, "values": {"conductivity_W_per_m_K": 1.9, "conductivity_by_axis_W_per_m_K": {"a": 1.9, "b": 1.9, "c": 2.4}, "principal_conductivities_W_per_m_K": [1.4, 1.9, 2.5], "isotopically_pure_conductivity_W_per_m_K": 1.9, "conductivity_in_100_nm_grains_W_per_m_K": 1.5, "conductivity_by_axis_within_one_100_nm_grain_W_per_m_K": {"a": 1.4, "b": 1.5, "c": 1.9}, "frequency_below_which_heat_is_carried_in_100_nm_grains_cm-1": {"50%": 63, "90%": 129}, "percent_of_heat_by_the_lowest_three_branches_in_100_nm_grains": 75, "lattice_thermal_diffusivity_mm2_per_s": 0.98, "isochoric_heat_capacity_MJ_per_m3_K": 1.96, "heat_carriers": {"median_free_path_nm": 15, "median_speed_km_per_s": 2.8, "median_lifetime_ps": 5.2, "percent_of_heat_capacity_that_carries_half_the_heat": 0.79}, "frequency_below_which_heat_is_carried_cm-1": {"50%": 55, "90%": 121}, "percent_of_heat_by_frequency_cm-1": {"0 to 20": 8, "20 to 40": 24, "40 to 60": 23, "60 to 80": 19, "80 to 100": 9, "100 to 120": 6, "120 to 140": 4, "140 to 160": 2, "over 160": 5}, "percent_of_heat_by_branch": {"1": 14, "2": 31, "3": 35, "4": 5, "5": 3, "6": 3, "7 to 21": 9}, "modes_that_carry_the_most_heat": [{"branch": 3, "at": "q = (1/5, 0, −1/13)", "equivalent_wavevectors": 2, "frequency_cm-1": 32, "speed_km_per_s": 4.9, "lifetime_ps": 35, "percent_of_heat": 3.2}, {"branch": 3, "at": "q = (0, 1/13, 0)", "equivalent_wavevectors": 2, "frequency_cm-1": 22, "speed_km_per_s": 4.3, "lifetime_ps": 46, "percent_of_heat": 2.9}, {"branch": 2, "at": "q = (0, 1/13, 0)", "equivalent_wavevectors": 2, "frequency_cm-1": 19, "speed_km_per_s": 3.7, "lifetime_ps": 54, "percent_of_heat": 2.5}, {"branch": 3, "at": "q = (1/5, 1/13, −1/13)", "equivalent_wavevectors": 4, "frequency_cm-1": 45, "speed_km_per_s": 5.1, "lifetime_ps": 13, "percent_of_heat": 2.2}, {"branch": 3, "at": "q = (1/5, 0, 0)", "equivalent_wavevectors": 2, "frequency_cm-1": 28, "speed_km_per_s": 4.4, "lifetime_ps": 26, "percent_of_heat": 2.0}, {"branch": 3, "at": "q = (0, 0, 1/13)", "equivalent_wavevectors": 2, "frequency_cm-1": 26, "speed_km_per_s": 4.8, "lifetime_ps": 20, "percent_of_heat": 1.6}, {"branch": 3, "at": "q = (1/5, 1/13, −2/13)", "equivalent_wavevectors": 4, "frequency_cm-1": 56, "speed_km_per_s": 4.5, "lifetime_ps": 14, "percent_of_heat": 1.4}, {"branch": 1, "at": "q = (1/5, 0, −1/13)", "equivalent_wavevectors": 2, "frequency_cm-1": 14, "speed_km_per_s": 2.3, "lifetime_ps": 65, "percent_of_heat": 1.4}], "heat_capacity_weighted_anharmonic_linewidth_percent_of_frequency": 3.2, "cubic_forces_at_classical_thermal_displacements_percent_of_harmonic": 27, "four_phonon_percent_of_heat_carrying_phonons_scattering": 15, "tunnelling_percent_of_conductivity": 10}, "ground_state": {"method": "r²SCAN", "program": "dft", "energy_above_hull_meV_per_atom": 54, "magnetic_order": "antiferromagnetic"}, "notes_on_the_results": {"notes": ["The direction of the lowest principal value lies 19° from the normal to b and c.", "The conductivity would be 16% higher without four-phonon scattering, and 1% lower in the relaxation-time approximation.", "Our own correction for the longest sound waves, which phono3py's mesh samples poorly, gives 11% of the conductivity.", "The grains' walls are taken to scatter every phonon. The conductivity in grains includes 0.19 W/(m K) of tunnelling, which was calculated again with the walls' scattering added to the modes' widths. The values by axis within one grain include tunnelling.", "Tunnelling isn't calculated again for the mean values without four-phonon scattering and with one isotope of each element, but is held at 0.19 W/(m K).", "By the fitted force constants, the lowest optical mode at Γ is 110 cm⁻¹, with 39% of its kinetic energy on Ni, 31% on S (20% on S2 and 10% on S1) and 30% on Ga; and the lowest mode of the waves that double the cell, at the zone-boundary point q = (1, 0, 0), is 48 cm⁻¹, moving the atoms mostly along b, with 52% of its kinetic energy on Ga, 36% on S (24% on S2 and 12% on S1) and 11% on Ni. A mode can be low because its atoms are heavy, so these shares needn't show which atom is held most loosely.", "A separate calculation of its harmonic spectrum, by frozen waves, found no imaginary mode at its own wavevectors.", "The remaining notes are on the crystal's structure and ground state.", "The crystal's relaxation began in space group I-42m with 7 atoms in the primitive cell, and didn't keep that symmetry.", "The crystal lies 54 meV per atom above another structure of this formula, one from the Materials Project in space group P-3m1.", "Without a U, the gap in r²SCAN of a compound with moments on an open d shell can be several times too narrow."]}, "run_times": {"this_property": ["Drawing of randomly displaced supercells: 1 s on 4 vCPUs (AMD EPYC).", "r²SCAN single point, 104 runs (spin-polarised): from 19 s (42 atoms, 2×2×2 k-mesh) to 3.4 min (70 atoms, 2×2×2 k-mesh) on 16 vCPUs, summing to 2.0 h.", "PBEsol+U single point, 4 runs (14 atoms, spin-polarised): from 11 s (24 k-points, light settings) to 24 s (30 k-points) on 4 vCPUs (Intel Xeon), summing to 70 s.", "PBEsol+U single point (14 atoms, 144 k-points, spin-polarised): 17 s on 16 vCPUs (Intel Xeon).", "PBEsol+U search for the lowest filling of the orbitals, 2 runs (14 atoms, 12 k-points, spin-polarised, light settings): 17 to 64 s each on 4 vCPUs (Intel Xeon).", "PBEsol+U relaxation (14 atoms, 30 k-points, spin-polarised, 6 steps): 13 s on 16 vCPUs (Intel Xeon).", "PBEsol+U single point with band energies, 2 runs (14 atoms, 144 k-points, spin-polarised): 23 s (bands at 32 k-points) and 34 s (bands at 77 k-points) on 16 vCPUs (Intel Xeon).", "PBEsol+U DFPT permittivity and Born charges with their ground state (14 atoms, 100 k-points, 360-point k-mesh for the field's response in a reduced basis, spin-polarised): 3.9 min on 32 vCPUs (AMD EPYC).", "phono3py and FourPhonon, phonon Boltzmann transport with three-phonon scattering and randomly sampled four-phonon processes, after a fit of force constants to given forces (7 atoms, 1,690 three-phonon q-points): 6.6 min on 16 vCPUs (Intel Xeon).", "Together these used 37 vCPU-hours."]}}